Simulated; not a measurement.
{"formula": "Ba2Ca2BiSbS", "space_group": "I4mm", "property": "surface energy and band edges", "of": {"face": "(1 1 2)", "terminations": ["half a plane of Ca, with Ba at 0.54 Å and Sb at 0.86 Å beneath it as cut", "half a plane of Ca, with Ba at 0.51 Å and Bi at 0.83 Å beneath it as cut"]}, "method": {"name": "r²SCAN+rVV10 on a slab, with HSE06 for the band edges that are marked so", "program": "dft", "known_error": "In our tests on ten faces, ionisation energies were on average 0.4 eV off in HSE06 and 0.8 in r²SCAN, and up to 1.1 and 1.7 too low (MgO), and seven faces' affinities 0.3 and 0.4 eV off on average, and up to 0.9 and 1.2; the surface energy is untested."}, "notes": ["The cut leaves half of one plane on each side, and a face that ends in a whole plane can have very different values.", "The cut breaks 4.1 Ba–Bi (3.61 to 3.80 Å), 4.1 Ba–Sb (3.61 to 3.80 Å), 2.8 Ca–Bi (3.51 Å), 2.8 Ca–S (2.62 Å) and 2.8 Ca–Sb (3.45 Å) bonds per nm², for the two new faces together.", "The slab's two sides differ, so its energy and stress are their means, and any pair of numbers is in the order of the terminations.", "The slab is bare and stoichiometric. A learned potential (PET-OMat) chose its cut and starting positions, from which r²SCAN+rVV10 relaxed it, with its middle held. A reconstruction may have been missed.", "The remaining notes are on the crystal's structure and ground state.", "The ground state's two gaps alone don't show whether spin–orbit coupling has inverted the bands.", "Without spin–orbit coupling, the gap in r²SCAN+rVV10 of a compound of Pb, Bi or Po can be far wider than the real one, as it is in PbTe and Bi₂Te₃.", "With spin–orbit coupling a gap in r²SCAN+rVV10 is usually too narrow, unless the bands are inverted, so it needn't be nearer the real one than the gap without."], "caution": "Some of these results are doubtful; see the notes after them.", "values": {"mean_surface_energy_J_per_m2": 0.68, "ionisation_energy_eV": [2.66, 2.8], "electron_affinity_eV": [1.87, 2.0], "ionisation_energy_hse06_eV": [2.74, 2.88], "electron_affinity_hse06_eV": [1.72, 1.86], "mean_tensile_surface_stress_averaged_over_directions_N_per_m": 0.5, "outer_atoms_move_out_from_slab_middle_A": [{"Ca": -0.51}, {"Ca": -0.52}]}, "structure": {"cell": {"a": 5.241, "c": 18.062}, "sites": [["Ba", "2a", 0, 0, 0], ["Ba", "2a", 0, 0, 0.3472], ["Ca", "4b", 0, 0.5, 0.1715], ["Bi", "2a", 0, 0, 0.8003], ["Sb", "2a", 0, 0, 0.5471], ["S", "2a", 0, 0, 0.1733]], "relaxed_in": "r²SCAN+rVV10", "starting_structure": "a calculated one from the Open Quantum Materials Database", "slab": {"atoms": 42, "thickness_A": 20.6, "surface_cell": {"a": 7.41, "b": 9.76, "gamma": 90.0}}}, "ground_state": {"method": "r²SCAN+rVV10", "program": "dft", "energy_above_hull_meV_per_atom": 0, "magnetic_order": "none"}, "notes_on_the_results": {"notes": ["The values leave out spin–orbit coupling, which takes the crystal's gap from 0.80 to 0.39 eV, and can move both band edges. If it inverts the bands, the real face may have states that cross the gap.", "Another cut of this face gives 0.74 J/m², as the mean of its two sides."]}, "run_times": {"this_property": ["The learned potential PET-OMat, first guess at the structure, which DFT may not use (7 atoms): 12 s on 4 vCPUs (Intel Xeon).", "The learned potential PET-OMat, screening and relaxations of candidate slabs, 4 runs (at most 128 atoms): from 30 s (1 face) to 1.7 min (13 faces) on 16 vCPUs, summing to 3.9 min.", "r²SCAN+rVV10 single point, 19 runs: from 16 s (14 atoms, 60 k-points) to 2.4 min (84 atoms, 6 k-points, cell with vacuum) on 16 vCPUs (Intel Xeon), summing to 19 min.", "r²SCAN+rVV10 single point, 6 runs: from 28 s (7 atoms, 144 k-points) to 59 s (21 atoms, 8 k-points, cell with vacuum) on 4 vCPUs (Intel Xeon), summing to 4.2 min.", "r²SCAN+rVV10 relaxation in a fixed cell, 10 runs (cell with vacuum): from 51 s (28 atoms, 9 k-points, 5 steps) to 4.6 min (84 atoms, 6 k-points, 6 steps) on 16 vCPUs (Intel Xeon), summing to 17 min.", "r²SCAN+rVV10 single point with band energies, 5 runs (cell with vacuum): from 1.8 min (28 atoms, 18 k-points, bands at 18 k-points) to 7.5 min (84 atoms, 6 k-points, bands at 12 k-points) on 16 vCPUs (Intel Xeon), summing to 16 min.", "r²SCAN+rVV10 single point with band energies, 2 runs (7 atoms, bands at 1 k-point): 12 s (75 k-points) and 14 s (72 k-points) on 4 vCPUs (Intel Xeon).", "HSE06 single point with band energies (7 atoms, 75 k-points, bands at 3 k-points): 30 s on 16 vCPUs (AMD EPYC).", "HSE06 single point, 5 runs (cell with vacuum): from 2.0 min (21 atoms, 8 k-points) to 8.6 min (56 atoms, 4 k-points) on 16 vCPUs (Intel Xeon), summing to 17 min.", "Together these used 20 vCPU-hours.", "These runs were for 6 cuts of its faces together."]}}